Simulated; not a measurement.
{"formula": "NbTe2", "space_group": "P6_3/mmc", "property": "altermagnetism and spin splitting", "method": {"name": "r²SCAN+rVV10", "program": "dft", "known_error": "Its classing of a given order agreed with a second analysis for all 137 antiferromagnets in our tests, and r²SCAN overstated the largest splitting by 40% in the one metal that we set against photoemission (Yang et al., arXiv:2405.12575)."}, "notes": ["The remaining notes are on the crystal's structure and ground state.", "r²SCAN+rVV10 can give a metal moments that are too large, or that the real one lacks, and can choose the wrong order."], "caution": "Some of these results are doubtful; see the notes after them.", "structure": {"cell": {"a": 3.701, "c": 27.557}, "sites": [["Nb", "2a", 0, 0, 0], ["Nb", "2b", 0, 0, 0.25], ["Te", "4f", "1/3", "2/3", 0.0657], ["Te", "4f", "1/3", "2/3", 0.6841]], "relaxed_in": "r²SCAN+rVV10", "starting_structure": "a guess, made by putting other elements into another crystal's structure, and relaxing or resizing it with learned potentials"}, "values": {"is_altermagnet": true, "largest_spin_moment_within_a_sphere_μB": 0.54, "wave_type": "g", "mean_splitting_in_the_top_1_eV_of_filled_states_eV": 0.002, "mean_splitting_in_the_bottom_1_eV_of_empty_states_eV": 0.0, "largest_splitting_in_those_filled_states_eV": 0.041, "largest_spin_polarisation_of_a_current_percent": 0, "is_clearly_below_other_sorts_of_order": false, "best_other_order_less_best_altermagnet_meV_per_magnetic_atom": -0.5}, "ground_state": {"method": "r²SCAN+rVV10", "program": "dft", "energy_above_hull_meV_per_atom": 16, "magnetic_order": "antiferromagnetic", "kind_of_order_is_decided_in_this_method": false}, "notes_on_the_results": {"notes": ["Those differ slightly, which adds to the error of any difference between the runs, and can by itself fail a check.", "In the calculated order, spins are parallel out to 13.35 Å, and opposed in all of the Nb2–Nb2 pairs at 13.78 Å and in all at 14.27 Å. An element's sites are numbered as they come in the structure. The real crystal's pattern can be another.", "It is an altermagnet, of g-wave type. No translation or inversion takes one spin's atoms to the other's, but a sixfold screw rotation does. So the two spins' bands are split, with a sign that changes across four surfaces through Γ. Of the orders that were searched, the best that isn't an altermagnet lies within 4 meV per magnetic atom of it, which is too close to rank. An order that alternates from cell to cell is no altermagnet. For each of the 3 distinct ways to double the cell, the one that is most like this order was also run, with no atom moved from this order's own relaxed structure. The lowest of those, which alternates across the (001) planes, lies within 4 meV per magnetic atom of it, which is too close to rank. The energy that is given for the best other order counts the lowest of the doubled cells too.", "The splittings leave out spin–orbit coupling, and are between each band and the same band of the other spin at its k-point. A mean splitting is over a mesh of 251 k-points that is skewed to keep off the planes where symmetry allows no splitting. The largest splitting found in the top 1 eV of the filled states is 0.041 eV, between −0.88 and −0.84 eV from the Fermi level, at a point near k = (0.1, 0, 0.33). Bands are paired in order of energy, which understates a splitting where they cross. By its symmetry, a current is unpolarised in every direction. Here k is in the reciprocal axes of the conventional cell.", "The remaining notes are on the crystal's structure and ground state.", "The crystal lies 16 meV per atom above another structure of this formula, a measured one (COD 2310357) in space group C2/m.", "The magnetic order is undecided, since the lowest states are too close to rank with confidence.", "A further run with spin–orbit coupling ended with markedly other moments than the ground state's, which may or may not be the coupling's doing."]}, "run_times": {"this_property": ["r²SCAN+rVV10 single point with band energies (12 atoms, 338 k-points, bands at 125 k-points, spin-polarised): 2.0 min on 16 vCPUs (AMD EPYC).", "r²SCAN+rVV10 single point, 4 runs (spin-polarised): from 35 s (12 atoms, 200 k-points) to 5.6 min (24 atoms, 100 k-points) on 16 vCPUs, summing to 9.1 min.", "r²SCAN+rVV10 single point, 2 runs (24 atoms, 100 k-points, spin-polarised): 3.2 to 3.6 min each on 16 vCPUs (AMD EPYC).", "Together these used 4.8 vCPU-hours."]}}